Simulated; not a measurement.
{"formula": "VRh6Sb", "space_group": "P4/mmm", "property": "Mössbauer parameters", "of": {"nucleus": "121Sb"}, "method": {"name": "r²SCAN", "program": "dft", "known_error": "In our tests its isomer shifts missed 16 measured ones by 0.5 mm/s on average, and its quadrupole couplings missed 83 measured ones of various elements, three of them Sb's, by 10% in the median."}, "notes": ["The parameters are for atoms at rest. Velocities are for the γ ray of 37.13 keV. The coupling is eQVzz, for the ground level's tabulated quadrupole moment Q of −543 mb (Stone, IAEA, INDC(NDS)-0833, 2021).", "The isomer shift is against InSb, from the density at the nucleus by a straight line that is fitted to the measured shifts of 16 sites. In our tests that line put InSb itself at +0.47 mm/s, and not at zero. How well it ranks similar crystals hasn't been tested.", "Spin–orbit coupling is left out, which can move the gradients at and beside Sb. In our tests it moved some heavy elements' by next to nothing, and Bi's in Bi₂Se₃ by over half."], "structure": {"cell": {"a": 3.848, "c": 7.715}, "sites": [["V", "1a", 0, 0, 0], ["Rh", "1c", 0.5, 0.5, 0], ["Rh", "1d", 0.5, 0.5, 0.5], ["Rh", "4i", 0, 0.5, 0.2343], ["Sb", "1b", 0, 0, 0.5]], "relaxed_in": "r²SCAN", "starting_structure": "a calculated one from the Alexandria database"}, "values": {"sites": {"Sb": {"isomer_shift_mm_per_s": 1.93, "quadrupole_coupling_mm_per_s": -2.91, "Vzz_1e21_V_per_m2": 6.65, "asymmetry": 0, "Vzz_axis": "along c"}}}, "ground_state": {"method": "r²SCAN", "program": "dft", "energy_above_hull_meV_per_atom": 0, "magnetic_order": "none"}, "notes_on_the_results": {"notes": ["By Löwdin's projections, Sb's valence shell holds 1.55 s and 3.22 p electrons, of which the p orbital along the axis of Vzz holds 1.06 electrons, and the two across it 1.08 each on average. These counts move charge from anions to cations, so they compare only between sites with like neighbours, and to about 0.03 electron. In our tests an imbalance of under 0.2 electron followed the gradient poorly. In a few test crystals an s electron was worth about −19 mm/s of shift, and a p electron +1."]}, "run_times": {"this_property": ["r²SCAN single point with electric field gradients (8 atoms, 3,388 k-points): 17 s on 16 vCPUs (AMD EPYC).", "r²SCAN single point with electric field gradients (8 atoms, 1,620 k-points): 29 s on 4 vCPUs (AMD EPYC).", "r²SCAN single point (8 atoms, 810 k-points): 21 s on 4 vCPUs (AMD EPYC).", "Together these used 7.9 vCPU-minutes."]}}